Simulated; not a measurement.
{"formula": "Sc4C", "space_group": "P-3m1", "property": "surface energy and work function", "of": {"face": "(1 0 -1 2)", "termination": "half a plane of C, with Sc at 0.27 Å beneath it as cut"}, "method": {"name": "r²SCAN on a slab", "program": "dft", "known_error": "In our r²SCAN tests on four faces of Fe and Ni, work functions were 0.25 to 1.0 eV too low, and Fe's mean surface energy matched measurement; other magnets' are untested."}, "notes": ["The slab was started in the crystal's magnetic order, and no other was tried at the face.", "The surface stress is rough: in our test on one face of a metal, it went from 0.8 to 1.9 N/m with the mesh and the thickness.", "The moments are sizes, for each element's outermost atoms, however deep those lie. Each is within a sphere whose radius is about 0.4 of its atom's shortest bond, so a change in that bond at the face changes the value by that alone.", "The cut leaves half of one plane on each side, and a face that ends in a whole plane can have very different values.", "The cut breaks 29.0 Sc–Sc (3.11 to 3.28 Å) and 7.2 Sc–C (2.26 Å) bonds per nm², for the two new faces together.", "The slab is bare and stoichiometric. A learned potential (PET-OMat) chose its cut and starting positions, from which r²SCAN relaxed it, with its middle held. A reconstruction may have been missed, and no other thickness was tried.", "The remaining notes are on the crystal's structure and ground state.", "r²SCAN can give a metal moments that are too large, or that the real one lacks, and can choose the wrong order."], "caution": "Some of these results are doubtful; see the notes after them.", "structure": {"cell": {"a": 3.283, "c": 11.263}, "sites": [["Sc", "2d", "1/3", "2/3", 0.1095], ["Sc", "2d", "1/3", "2/3", 0.3867], ["C", "1a", 0, 0, 0]], "relaxed_in": "r²SCAN", "starting_structure": "a calculated one from the Alexandria database", "slab": {"atoms": 50, "thickness_A": 12.7, "surface_cell": {"a": 6.57, "b": 12.62, "gamma": 90.0}}}, "values": {"surface_energy_J_per_m2": 1.56, "work_function_eV": 3.03, "tensile_surface_stress_averaged_over_directions_N_per_m": 0.4, "outer_atoms_move_out_from_slab_middle_A": {"C": -0.39}, "moment_within_spheres_of_topmost_atoms_μB": {"Sc": {"least": 0.05, "greatest": 0.52}}, "their_moment_within_spheres_in_the_crystal_μB": {"Sc": 0.46}}, "ground_state": {"method": "r²SCAN", "program": "dft", "energy_above_hull_meV_per_atom": 86, "magnetic_order": "ferromagnetic", "kind_of_order_is_decided_in_this_method": false}, "notes_on_the_results": {"notes": ["Relaxing forms new Sc–C bonds of 2.13 Å in place of severed ones.", "It moves Sc atoms by up to 2.1 Å, so the values are of a face that has rearranged, and may no longer end as it was cut.", "Relaxed in a learned potential, the crystal itself gains a little by distorting, which may have lowered this surface energy by up to 0.14 J/m².", "Another cut of this face gives 1.66 J/m², as the mean of its two sides.", "The remaining notes are on the crystal's structure and ground state.", "The magnetic order is undecided, since the lowest states are too close to rank with confidence."]}, "run_times": {"this_property": ["The learned potential PET-OMat, first guess at the structure, which DFT may not use (5 atoms): 10 s on 4 vCPUs (AMD EPYC).", "The learned potential PET-OMat, screening and relaxations of candidate slabs, 4 runs (at most 96 atoms): from 46 s (1 face) to 3.1 min (14 faces) on 16 vCPUs (AMD EPYC), summing to 5.9 min.", "r²SCAN relaxation in a fixed cell, 4 runs (spin-polarised, cell with vacuum): from 2.1 min (25 atoms, 33 k-points, 5 steps) to 6.4 min (50 atoms, 18 k-points, 6 steps) on 16 vCPUs, summing to 14 min.", "r²SCAN single point, 8 runs (spin-polarised): from 52 s (5 atoms, 1,955 k-points) to 6.7 min (50 atoms, 45 k-points, cell with vacuum) on 16 vCPUs, summing to 20 min.", "Together these used 11 vCPU-hours.", "These runs were for 4 cuts of its faces together."]}}